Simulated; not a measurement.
{"formula": "Hg2BrF3", "space_group": "C2/m", "property": "band gap", "method": {"name": "HSE06, without phonons or spin–orbit coupling, but for the values that name the coupling", "program": "dft", "known_error": "In our tests on 150 semiconductors to which it gave 1 to 4 eV, HSE06 missed the measured gap by 0.3 eV on average, and was up to about 1 eV too narrow in ionic ones."}, "notes": ["The change that spin–orbit coupling makes to the gap is from HSE06 made self-consistent with it.", "In our tests on 16 gaps under 4 eV, HSE06 with the coupling was 0.2 eV narrower than measured on average, and it can be 1 eV narrower in an ionic crystal.", "Coordinates of k are in the reciprocal axes of the conventional cell."], "values": {"band_gap_eV": 2.44, "gap_type": "indirect", "valence_top_at": "zone-boundary point k = (1, 0, −0.5)", "conduction_bottom_at": "Γ", "least_direct_gap_eV": 2.6, "least_direct_gap_at": "Γ", "band_gap_with_spin_orbit_eV": 2.37, "least_direct_gap_with_spin_orbit_eV": 2.52}, "structure": {"cell": {"a": 12.984, "b": 4.03, "c": 8.659, "beta": 110.03}, "sites": [["Hg", "4i", 0.1135, 0, 0.3925], ["Hg", "4i", 0.3495, 0, 0.2052], ["Br", "4i", 0.145, 0, 0.0817], ["F", "4i", 0.0825, 0, 0.6468], ["F", "4i", 0.309, 0, 0.4649], ["F", "4i", 0.478, 0, 0.7494]], "relaxed_in": "r²SCAN+rVV10", "starting_structure": "a calculated one from the Alexandria database"}, "ground_state": {"method": "r²SCAN+rVV10", "program": "dft", "energy_above_hull_meV_per_atom": 15, "band_gap_eV": 1.54, "band_gap_with_spin_orbit_eV": 1.48, "magnetic_order": "none"}, "notes_on_the_results": {"notes": ["The remaining notes are on the crystal's structure and ground state.", "The crystal's relaxation began in space group P-1 with 12 atoms in the primitive cell, and ended within 0.03 Å of the higher symmetry of space group C2/m."]}, "run_times": {"this_property": ["HSE06 single point with band energies, 2 runs (12 atoms): 18 s (24 k-points, bands at 2 k-points) and 25 s (64 k-points, bands at 1 k-point) on 16 vCPUs (Intel Xeon).", "HSE06+SOC single point with band energies (12 atoms, 24 k-points, bands at 2 k-points): 2.5 min on 16 vCPUs (Intel Xeon).", "Together these used 52 vCPU-minutes."]}}